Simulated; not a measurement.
{"formula": "SrCeInBr6", "space_group": "P-31c", "property": "effective masses", "method": {"name": "r²SCAN+U without spin–orbit coupling or phonons, as the bare bands' conductivity masses, averaged over each edge's carriers at 300 K", "program": "The DFT code and BoltzTraP2 26.3.1"}, "notes": ["A carrier's mass is the harmonic mean over directions.", "The distance to the next band is the least at one k-point, among the states within 0.1 eV of the edge.", "A density-of-states mass is that of one band with both spins which would hold as many carriers.", "Spin–orbit coupling on its heavy atoms can change the masses markedly.", "The moments are held in their order, which a real crystal may have lost at 300 K. Another order, even of nearly the same energy, can halve or double a heavy mass.", "Values are capped at 50 mₑ. A heavier mass is only rough, and the interpolation's noise can make it far too light.", "These masses can depend strongly on the U, and with the same U two codes differed by a quarter in one of our tests. Real carriers in such a crystal may hop as small polarons, which are left out.", "The remaining notes are on the crystal's structure and ground state.", "In our tests on UO₂, CeO₂ and CeF₃, the gap in r²SCAN+U was about 1 to 3 eV too narrow (against the measured gaps in Chen and Kaltsoyannis, J. Phys. Chem. C 126, 11426, 2022; Lukens et al., Chemical Science, 2023; and Itoh et al., Journal of Luminescence, 2009).", "r²SCAN+U can choose the wrong magnetic order, or give one to a crystal that really has none."], "caution": "Some of these results are doubtful; see the notes after them.", "structure": {"cell": {"a": 7.782, "c": 13.687}, "sites": [["Sr", "2c", "1/3", "2/3", 0.25], ["Ce", "2d", "2/3", "1/3", 0.25], ["In", "2b", 0, 0, 0], ["Br", "12i", 0.0123, 0.3677, 0.6291]], "relaxed_in": "r²SCAN+U (U = 1 eV on Ce)", "starting_structure": "a calculated one from the Alexandria database"}, "values": {"electron_mass_mₑ": "over 50", "electron_masses_by_direction_mₑ": {"in the ab plane": "over 50", "along c": "over 50"}, "electron_density_of_states_mass_mₑ": 30, "effective_density_of_conduction_states_at_300_K_per_cm3": 4.2e+21, "conduction_bottom_at": "M", "distance_to_the_next_conduction_band_of_its_spin_eV": 0.0, "distance_to_the_conduction_bottom_of_the_other_spin_eV": 0.85, "hole_mass_mₑ": "over 50", "hole_masses_by_direction_mₑ": {"in the ab plane": "over 50", "along c": "over 50"}, "hole_density_of_states_mass_mₑ": 18, "effective_density_of_valence_states_at_300_K_per_cm3": 1.9e+21, "valence_top_at": "Γ", "distance_to_the_next_valence_band_of_its_spin_eV": 0.0, "distance_to_the_valence_top_of_the_other_spin_eV": 0.2}, "ground_state": {"method": "r²SCAN+U", "program": "dft", "energy_above_hull_meV_per_atom": 38, "magnetic_order": "ferromagnetic", "kind_of_order_is_decided_in_this_method": false}, "notes_on_the_results": {"notes": ["Electrons, whose edge lies at M: 220 mₑ in the ab plane and 290 along c, with a harmonic mean of 240. Their density-of-states mass, that of one band with both spins which would hold as many carriers as all their valleys do, is 30.2 mₑ. Two bands of one spin meet at the edge, to within 5 meV. The other spin's edge lies about 0.85 eV higher.", "The valence band comes within 0.02 eV of its top at M too.", "Holes, whose edge lies at Γ: 3700 mₑ in the ab plane and 2800 along c, with a harmonic mean of 3400. Their band comes within 0.02 eV of that edge at M, where the gap counts as direct. Their density-of-states mass, that of one band with both spins which would hold as many carriers as all their valleys do, is 18.0 mₑ. At the edge's own wavevector, the next band of its spin lies 0.01 eV lower. Among the states within 0.1 eV of the edge, that vertical distance falls to zero. The other spin's edge lies about 0.20 eV lower.", "HSE06 puts a band edge in another valley, so the masses may differ from these.", "HSE06 puts the valence top in the other spin, so the holes' masses may differ from these.", "The gap of these bands, 2.13 eV, is well under HSE06's, 3.90, so their edges may be other states than the real ones, or have other shapes.", "The conduction band may be cerium's 4f, which r²SCAN misplaces.", "The interpolation failed our checks on a uniform k-mesh of 75 points, so these masses are from one of 600, with any finer points near the band edges.", "The remaining notes are on the crystal's structure and ground state.", "The magnetic order is undecided, since the lowest states are too close to rank with confidence. The spins lie 7.8 Å or more apart and hardly couple, so they would be paramagnetic at all but the lowest temperatures."], "on_the_method": {"known_error": "We have no test on magnets or on bands as narrow as its electrons' and holes', whose masses depend strongly on the functional and the U, and whose real carriers often hop as small polarons."}}, "run_times": {"this_property": ["r²SCAN+U single point with band energies, 17 runs (18 atoms, 75 k-points, spin-polarised): from 28 s (bands at 12 k-points) to 5.9 min (bands at 320 k-points) on 16 vCPUs, summing to 48 min.", "BoltzTraP2, band interpolation and Boltzmann transport, 3 runs (18 atoms, 12 bands): from 3 s (44 irreducible k-points) to 42 s (332 irreducible k-points) on 4 vCPUs (Intel Xeon), summing to 52 s.", "Together these used 13 vCPU-hours."]}}